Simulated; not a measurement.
{"formula": "Fe5RhAl6", "space_group": "Cmmm", "property": "plasma frequency and Fermi velocity", "method": {"name": "r²SCAN", "program": "The DFT code and BoltzTraP2 26.3.1", "known_error": "In our tests on 28 metals, its plasma frequencies missed the measured ones by 13% in the median and were mostly too high, most of all in the magnets Fe and FeSn, at 1.7 and 2.6 times the measured."}, "notes": ["BoltzTraP2 interpolated the bands from 335 irreducible k-points. The sums over the Fermi surface are at 300 K, without spin–orbit coupling. The plasma frequency is Drude's, unscreened. All electrons are taken to have one mean free path λ, which isn't calculated. Correlations that make electrons heavier are left out.", "These are the figures of the magnetic order that is given, and can change much with that order.", "The remaining notes are on the crystal's structure and ground state.", "r²SCAN puts the magnetic metals Cr, Fe and Co too low in energy beside many of their compounds, so one that has been made can seem unstable, most of all where that element is among its competing phases.", "r²SCAN can give a metal moments that are too large, or that the real one lacks, and can choose the wrong order."], "values": {"plasma_frequency_eV": 2.66, "rms_fermi_velocity_1e5_m_per_s": 3.33, "resistivity_times_mean_free_path_1e-16_ohm_m2": 27.5, "lowest_plasma_frequency_eV": 2.3, "highest_plasma_frequency_eV": 2.91, "resistivity_times_mean_free_path_along_best_axis_1e-16_ohm_m2": 22.7, "resistivity_times_mean_free_path_along_worst_axis_1e-16_ohm_m2": 30.6}, "structure": {"cell": {"a": 3.93, "b": 11.793, "c": 6.568}, "sites": [["Fe", "2a", 0, 0, 0], ["Fe", "4i", 0, 0.3349, 0], ["Fe", "4j", 0, 0.3315, 0.5], ["Rh", "2d", 0, 0, 0.5], ["Al", "4l", 0, 0.5, 0.2516], ["Al", "8n", 0, 0.1683, 0.249]], "relaxed_in": "r²SCAN", "starting_structure": "a calculated one from the Alexandria database"}, "ground_state": {"method": "r²SCAN", "program": "dft", "energy_above_hull_meV_per_atom": 35, "magnetic_order": "antiferromagnetic"}, "notes_on_the_results": {"notes": ["The plasma frequency is 2.91 eV along c, 2.74 along a and 2.30 along b, with a root mean square of 2.66. On their own k-mesh, these sums have 0.31 states per eV and atom at the Fermi level.", "The resistivity times λ is 22.7 × 10⁻¹⁶ Ω m² along a, 30.6 along c and 30.6 along b, with a harmonic mean of 27.5."]}, "run_times": {"this_property": ["r²SCAN single point with band energies, 5 runs (24 atoms, 270 k-points, spin-polarised): from 28 s (bands at 54 k-points) to 76 s (bands at 320 k-points) on 16 vCPUs (AMD EPYC), summing to 4.3 min.", "BoltzTraP2, band interpolation and Boltzmann transport, 3 runs (24 atoms): from 5 s (22 bands, 132 irreducible k-points) to 9 s (22 bands, 335 irreducible k-points) on 4 vCPUs (AMD EPYC), summing to 20 s.", "Together these used 70 vCPU-minutes."]}}